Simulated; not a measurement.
{"formula": "SrC2O2N2", "space_group": "R3c", "property": "surface energy and band edges", "of": {"face": "(1 1 -2 0)", "termination": "O, with O at 0.11 Å and Sr at 0.41 Å beneath it as cut"}, "method": {"name": "r²SCAN on a slab, with HSE06 for the band edges that are marked so", "program": "dft", "known_error": "In our tests on ten faces, ionisation energies were on average 0.4 eV off in HSE06 and 0.8 in r²SCAN, and up to 1.1 and 1.7 too low (MgO), and seven faces' affinities 0.3 and 0.4 eV off on average, and up to 0.9 and 1.2; the surface energy is untested."}, "notes": ["The band edges are the crystal's own, and leave out the face's states in the gap.", "The cut breaks 13.9 Sr–O (2.53 to 3.06 Å) and 4.6 Sr–N (2.59 to 2.60 Å) bonds per nm², for the two new faces together.", "The slab is bare and stoichiometric. A learned potential (PET-OMat) chose its cut and starting positions, from which r²SCAN relaxed it, with its middle held. A reconstruction may have been missed.", "The remaining notes are on the crystal's structure and ground state.", "The gap in r²SCAN is typically 20 to 30% too narrow, by our tests."], "values": {"surface_energy_J_per_m2": 0.83, "ionisation_energy_eV": 5.61, "electron_affinity_eV": 1.14, "ionisation_energy_hse06_eV": 6.16, "electron_affinity_hse06_eV": 0.78, "gap_at_face_eV": 4.13, "filled_surface_states_above_valence_top_eV": 0.33, "tensile_surface_stress_averaged_over_directions_N_per_m": 0.5, "outer_atoms_move_out_from_slab_middle_A": {"O": -0.08}}, "structure": {"cell": {"a": 11.914, "c": 12.56}, "sites": [["Sr", "18b", 0.0049, 0.3573, 0], ["C", "18b", 0.1204, 0.022, 0.1416], ["C", "18b", 0.1263, 0.0423, 0.8811], ["O", "18b", 0.141, 0.4278, 0.8132], ["O", "18b", 0.1704, 0.4175, 0.5421], ["N", "18b", 0.023, 0.1247, 0.6405], ["N", "18b", 0.0442, 0.1306, 0.3827]], "relaxed_in": "r²SCAN", "starting_structure": "a measured one from the Crystallography Open Database", "slab": {"atoms": 126, "thickness_A": 17.9, "surface_cell": {"a": 8.05, "b": 10.84, "gamma": 98.1}}}, "ground_state": {"method": "r²SCAN", "program": "dft", "energy_above_hull_meV_per_atom": 0, "magnetic_order": "none"}, "run_times": {"this_property": ["The learned potential PET-OMat, first guess at the structure, which DFT may not use (42 atoms): 10 s on 4 vCPUs (Intel Xeon).", "The learned potential PET-OMat, screening and relaxations of candidate slabs, 8 runs: from 13 s (at most 128 atoms) to 16 min (at most 200 atoms, 6 faces) on 16 vCPUs, summing to 53 min.", "r²SCAN single point, 13 runs: from 19 s (84 atoms, 4 k-points, cell with vacuum) to 14 min (252 atoms, 21 k-points, cell with vacuum) on 16 vCPUs (AMD EPYC), summing to 62 min.", "r²SCAN single point (42 atoms, 32 k-points): 21 s on 4 vCPUs (AMD EPYC).", "r²SCAN single point, 4 runs (42 atoms): from 17 s (24 k-points) to 61 s (30 k-points) on 4 vCPUs, summing to 3.0 min.", "r²SCAN single point (84 atoms, 6 k-points, cell with vacuum): 24 s on 16 vCPUs (AMD EPYC).", "r²SCAN relaxation in a fixed cell (84 atoms, 4 k-points, cell with vacuum, 6 steps): 4 s on one H100 GPU.", "r²SCAN relaxation in a fixed cell (126 atoms, 4 k-points, cell with vacuum, 8 steps): 73 s on 16 vCPUs (AMD EPYC).", "r²SCAN single point with band energies (126 atoms, 6 k-points, bands at 17 k-points, cell with vacuum): 2.3 min on 16 vCPUs (AMD EPYC).", "r²SCAN single point with band energies (42 atoms, 3×3×3 k-mesh, bands at 1 k-point): 20 s on 4 vCPUs (AMD EPYC).", "HSE06 single point with band energies (42 atoms, 3×3×3 k-mesh, bands at 1 k-point): 48 s on 16 vCPUs (AMD EPYC).", "HSE06 single point (84 atoms, 4 k-points, cell with vacuum): 2.0 min on 16 vCPUs (AMD EPYC).", "Together these used 33 vCPU-hours and 4 s of an H100.", "These runs were for 7 cuts of its faces together."]}}